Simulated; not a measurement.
{"formula": "Ba2LaAlS5", "space_group": "Cmc2_1", "property": "infrared spectrum", "method": {"name": "r²SCAN+rVV10, from the harmonic vibrations at Γ and the Born charges, with the response to a field in r²SCAN", "program": "dft", "known_error": "In our tests of r²SCAN on 200 measured infrared and Raman lines of 41 crystals, half of the frequencies were within 1.6% and nine in ten within 7%, soft ones worst, but no intensity was compared with a measurement."}, "notes": ["By symmetry, the optical modes are 9A2, seen in Raman spectra alone; and 17A1 + 8B1 + 17B2, seen in both Raman and infrared spectra.", "Only a few kinds of bond are examined in naming a mode's motion, so it may also stretch others.", "The lines are at their harmonic, transverse frequencies. Stability away from Γ wasn't calculated. Intensities are areas, averaged over directions and for a mole of the formula as it's written. A relative one has the largest as 100, and is null where symmetry forbids the line. Brackets give the direction of the field that is absorbed. Only the main shares of the kinetic energy are given.", "The remaining notes are on the crystal's structure and ground state.", "The gap in r²SCAN+rVV10 is typically 20 to 30% too narrow, by our tests."], "caution": "Some of these results are doubtful; see the notes after them.", "structure": {"cell": {"a": 4.134, "b": 18.128, "c": 13.079}, "sites": [["Ba", "4a", 0, 0.1143, 0], ["Ba", "4a", 0, 0.1282, 0.3484], ["La", "4a", 0, 0.1989, 0.6514], ["Al", "4a", 0, 0.4487, 0.2668], ["S", "4a", 0, 0.0317, 0.6791], ["S", "4a", 0, 0.2954, 0.0054], ["S", "4a", 0, 0.3263, 0.3079], ["S", "4a", 0, 0.35, 0.6723], ["S", "4a", 0, 0.4938, 0.9145]], "relaxed_in": "r²SCAN+rVV10", "starting_structure": "a calculated one from the Alexandria database"}, "values": {"infrared_active_lines": 42, "strongest_line_cm-1": 205, "its_intensity_km_per_mol": 633, "total_intensity_km_per_mol": 3801, "highest_polar_longitudinal_frequency_cm-1": 504, "lines": [{"frequency_cm-1": 46, "symmetry": "A1 (∥ c)", "relative_intensity": 0, "raman_active": true, "kinetic_energy": "La 46%, S 33%, Ba 15%"}, {"frequency_cm-1": 47, "symmetry": "B2 (∥ b)", "relative_intensity": 0, "raman_active": true, "kinetic_energy": "Ba 54%, La 32%"}, {"frequency_cm-1": 50, "symmetry": "A1 (∥ c)", "relative_intensity": 0, "raman_active": true, "kinetic_energy": "Ba 82%, S 15%"}, {"frequency_cm-1": 59, "symmetry": "A2", "relative_intensity": null, "raman_active": true, "kinetic_energy": "La 72%, S 23%"}, {"frequency_cm-1": 66, "symmetry": "A2", "relative_intensity": null, "raman_active": true, "kinetic_energy": "Ba 87%"}, {"frequency_cm-1": 69, "symmetry": "A2", "relative_intensity": null, "raman_active": true, "kinetic_energy": "Ba 89%"}, {"frequency_cm-1": 74, "symmetry": "B1 (∥ a)", "relative_intensity": 0, "raman_active": true, "kinetic_energy": "La 50%, Ba 38%"}, {"frequency_cm-1": 75, "symmetry": "B2 (∥ b)", "relative_intensity": 4, "raman_active": true, "kinetic_energy": "Ba 50%, S 26%, La 19%"}, {"frequency_cm-1": 80, "symmetry": "A1 (∥ c)", "relative_intensity": 0, "raman_active": true, "kinetic_energy": "Ba 76%"}, {"frequency_cm-1": 84, "symmetry": "B1 (∥ a)", "relative_intensity": 0, "raman_active": true, "kinetic_energy": "Ba 95%"}, {"frequency_cm-1": 86, "symmetry": "B2 (∥ b)", "relative_intensity": 2, "raman_active": true, "kinetic_energy": "Ba 33%, S 30%, La 28%"}, {"frequency_cm-1": 92, "symmetry": "A1 (∥ c)", "relative_intensity": 13, "raman_active": true, "kinetic_energy": "S 45%, Ba 34%"}, {"frequency_cm-1": 94, "symmetry": "B2 (∥ b)", "relative_intensity": 2, "raman_active": true, "kinetic_energy": "Ba 69%, S 19%"}, {"frequency_cm-1": 96, "symmetry": "B2 (∥ b)", "relative_intensity": 0, "raman_active": true, "kinetic_energy": "Ba 63%, S 20%"}, {"frequency_cm-1": 106, "symmetry": "A1 (∥ c)", "relative_intensity": 0, "raman_active": true, "kinetic_energy": "Ba 36%, S 32%, La 25%"}, {"frequency_cm-1": 111, "symmetry": "A1 (∥ c)", "relative_intensity": 3, "raman_active": true, "kinetic_energy": "Ba 54%, S 35%"}, {"frequency_cm-1": 121, "symmetry": "B2 (∥ b)", "relative_intensity": 10, "raman_active": true, "kinetic_energy": "Ba 47%, S 33%, Al 16%"}, {"frequency_cm-1": 124, "symmetry": "B1 (∥ a)", "relative_intensity": 12, "raman_active": true, "kinetic_energy": "S 50%, Al 32%"}, {"frequency_cm-1": 128, "symmetry": "A2", "relative_intensity": null, "raman_active": true, "kinetic_energy": "S 47%, Al 31%"}, {"frequency_cm-1": 137, "symmetry": "A1 (∥ c)", "relative_intensity": 0, "raman_active": true, "kinetic_energy": "S 41%, Ba 34%, La 18%"}, {"frequency_cm-1": 143, "symmetry": "B2 (∥ b)", "relative_intensity": 2, "raman_active": true, "kinetic_energy": "S 47%, La 28%"}, {"frequency_cm-1": 158, "symmetry": "B2 (∥ b)", "relative_intensity": 15, "raman_active": true, "kinetic_energy": "S 86%"}, {"frequency_cm-1": 162, "symmetry": "A1 (∥ c)", "relative_intensity": 1, "raman_active": true, "kinetic_energy": "S 69%, La 19%"}, {"frequency_cm-1": 178, "symmetry": "B1 (∥ a)", "relative_intensity": 34, "raman_active": true, "kinetic_energy": "S 95%"}, {"frequency_cm-1": 180, "symmetry": "A2", "relative_intensity": null, "raman_active": true, "kinetic_energy": "S 93%"}, {"frequency_cm-1": 185, "symmetry": "A2", "relative_intensity": null, "raman_active": true, "kinetic_energy": "S 93%"}, {"frequency_cm-1": 186, "symmetry": "B1 (∥ a)", "relative_intensity": 3, "raman_active": true, "kinetic_energy": "S 89%"}, {"frequency_cm-1": 190, "symmetry": "A1 (∥ c)", "relative_intensity": 0, "raman_active": true, "kinetic_energy": "S 79%"}, {"frequency_cm-1": 193, "symmetry": "B2 (∥ b)", "relative_intensity": 6, "raman_active": true, "kinetic_energy": "S 85%"}, {"frequency_cm-1": 204, "symmetry": "A1 (∥ c)", "relative_intensity": 67, "raman_active": true, "kinetic_energy": "S 87%"}, {"frequency_cm-1": 205, "symmetry": "A2", "relative_intensity": null, "raman_active": true, "kinetic_energy": "S 84%"}, {"frequency_cm-1": 205, "symmetry": "B1 (∥ a)", "relative_intensity": 100, "raman_active": true, "kinetic_energy": "S 83%"}, {"frequency_cm-1": 210, "symmetry": "B2 (∥ b)", "relative_intensity": 0, "raman_active": true, "kinetic_energy": "S 90%"}, {"frequency_cm-1": 215, "symmetry": "A1 (∥ c)", "relative_intensity": 8, "raman_active": true, "kinetic_energy": "S 83%"}, {"frequency_cm-1": 216, "symmetry": "B2 (∥ b)", "relative_intensity": 75, "raman_active": true, "kinetic_energy": "S 86%"}, {"frequency_cm-1": 217, "symmetry": "A2", "relative_intensity": null, "raman_active": true, "kinetic_energy": "S 93%"}, {"frequency_cm-1": 217, "symmetry": "B1 (∥ a)", "relative_intensity": 17, "raman_active": true, "kinetic_energy": "S 95%"}, {"frequency_cm-1": 237, "symmetry": "A1 (∥ c)", "relative_intensity": 21, "raman_active": true, "kinetic_energy": "S 90%"}, {"frequency_cm-1": 244, "symmetry": "B2 (∥ b)", "relative_intensity": 8, "raman_active": true, "kinetic_energy": "S 86%"}, {"frequency_cm-1": 247, "symmetry": "A1 (∥ c)", "relative_intensity": 3, "raman_active": true, "kinetic_energy": "S 96%"}, {"frequency_cm-1": 274, "symmetry": "B2 (∥ b)", "relative_intensity": 8, "raman_active": true, "kinetic_energy": "S 92%"}, {"frequency_cm-1": 277, "symmetry": "A1 (∥ c)", "relative_intensity": 0, "raman_active": true, "kinetic_energy": "S 96%"}, {"frequency_cm-1": 279, "symmetry": "B2 (∥ b)", "relative_intensity": 3, "raman_active": true, "kinetic_energy": "S 89%"}, {"frequency_cm-1": 283, "symmetry": "A2", "relative_intensity": null, "raman_active": true, "kinetic_energy": "Al 52%, S 48%", "motion": "stretches Al–S"}, {"frequency_cm-1": 283, "symmetry": "B1 (∥ a)", "relative_intensity": 82, "raman_active": true, "kinetic_energy": "Al 52%, S 48%", "motion": "stretches Al–S"}, {"frequency_cm-1": 293, "symmetry": "A1 (∥ c)", "relative_intensity": 8, "raman_active": true, "kinetic_energy": "S 89%"}, {"frequency_cm-1": 298, "symmetry": "B2 (∥ b)", "relative_intensity": 0, "raman_active": true, "kinetic_energy": "S 92%"}, {"frequency_cm-1": 399, "symmetry": "B2 (∥ b)", "relative_intensity": 44, "raman_active": true, "kinetic_energy": "Al 59%, S 40%", "motion": "stretches Al–S"}, {"frequency_cm-1": 401, "symmetry": "A1 (∥ c)", "relative_intensity": 6, "raman_active": true, "kinetic_energy": "Al 59%, S 40%", "motion": "stretches Al–S"}, {"frequency_cm-1": 486, "symmetry": "A1 (∥ c)", "relative_intensity": 31, "raman_active": true, "kinetic_energy": "Al 63%, S 37%", "motion": "stretches Al–S"}, {"frequency_cm-1": 499, "symmetry": "B2 (∥ b)", "relative_intensity": 11, "raman_active": true, "kinetic_energy": "Al 62%, S 38%", "motion": "stretches Al–S"}]}, "ground_state": {"method": "r²SCAN+rVV10", "program": "dft", "energy_above_hull_meV_per_atom": 45, "magnetic_order": "none"}, "notes_on_the_results": {"notes": ["The second strongest line, at 283 cm⁻¹, is 82% as strong as the strongest, so a small error could make them change places.", "The Born charges, as means over directions and each element's atoms, are 2.67 for Ba, 3.72 for La, 2.45 for Al and −2.30 for S. A line's dipole needn't follow from the mean Born charges, since their principal values run from 2.93 to 4.27 for La, from 1.78 to 3.09 for Al and from −3.20 to −1.37 for S."]}, "run_times": {"this_property": ["r²SCAN+rVV10 finite-difference Γ-point phonons with their ground state (18 atoms, 40 k-points): 2.1 min on 16 vCPUs (AMD EPYC).", "r²SCAN DFPT permittivity and Born charges with their ground state (18 atoms, 40 k-points, further k-points of its own for the field's response): 27 s on 16 vCPUs (AMD EPYC).", "Together these used 41 vCPU-minutes."]}}